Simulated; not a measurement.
{"formula": "CeTiO3Cl", "space_group": "C2/m", "property": "magnetic ordering temperature, exchange couplings and magnons", "method": {"name": "r²SCAN+U (U = 1 eV on Ce and 1.4 eV on Ti) fit to collinear orders' energies, with a classical Monte Carlo", "program": "The DFT code and UppASD 6.0.2", "known_error": "Our tests had too few crystals with such spins to give its error."}, "notes": ["These values belong to the calculated collinear order, which may well not be the real one, and another order would have others.", "The couplings are from the energies of collinear orders, with the relaxed crystal held. 16 runs were made, in cells of up to 24 atoms. The k-meshes have 48 to 108 points.", "The Curie–Weiss temperature is much rougher than an ordering temperature, and can have the wrong sign where couplings compete.", "With the same couplings, quantum spins S would have mean-field and Curie–Weiss temperatures (S + 1)/S times as large as these classical ones.", "With a U the couplings and magnons may still be too strong. Classical spins order too low, which can hide that in the temperature.", "The remaining notes are on the crystal's structure and ground state.", "In our tests on UO₂, CeO₂ and CeF₃, the gap in r²SCAN+U was about 1 to 3 eV too narrow (against the measured gaps in Chen and Kaltsoyannis, J. Phys. Chem. C 126, 11426, 2022; Lukens et al., Chemical Science, 2023; and Itoh et al., Journal of Luminescence, 2009).", "r²SCAN+U can choose the wrong magnetic order, or give one to a crystal that really has none."], "caution": "Some of these results are doubtful; see the notes after them.", "structure": {"cell": {"a": 9.752, "b": 3.997, "c": 10.46, "beta": 106.51}, "sites": [["Ce", "4i", 0.2185, 0, 0.2081], ["Ti", "4i", 0.3773, 0, 0.561], ["O", "4i", 0.1677, 0, 0.4426], ["O", "4i", 0.3484, 0, 0.7309], ["O", "4i", 0.4239, 0, 0.3835], ["Cl", "4i", 0.1116, 0, 0.9026]], "relaxed_in": "r²SCAN+U (U = 1 eV on Ce and 1.4 eV on Ti)", "starting_structure": "a calculated one, made by putting other elements into a structure from the Materials Project or the Crystallography Open Database and relaxing it with the learned potential PET-OMat"}, "values": {"curie_temperature_K": null}, "ground_state": {"method": "r²SCAN+U", "program": "dft", "energy_above_hull_meV_per_atom": 6, "magnetic_order": "ferromagnetic", "kind_of_order_is_decided_in_this_method": false}, "notes_on_the_results": {"notes": ["Because of the f moments of Ce, none of the figures below is given as a value.", "They are fitted to E = −Σ J e·e over pairs of unit vectors, so a positive J favours parallel spins. There are 7 couplings, out to 7.0 Å, which take in those of longer bonds. The fit misses the energies by 0.00 meV per spin, where those energies span 0.46 meV per spin. The spins are Ce 1.0 μB, by the orders' net moments. Spin–orbit coupling is left out, and the functional describes the f moments of Ce badly, so what follows may be far from the truth.", "The chief couplings in meV, each with the first atom's number of such neighbours: Ce–Ce +0.20 (2 at 4.00 Å), +0.01 (2 at 4.98 Å), −0.02 (1 at 5.15 Å), +0.02 (4 at 5.27 Å), −0.01 (2 at 6.29 Å), 0.00 (2 at 6.52 Å), −0.01 (1 at 6.96 Å).", "All of one atom's couplings add up to: Ce +0.45 meV.", "Cooled in UppASD, the model ends in another collinear order, 0.02 meV per spin below this order. That gain is 8.9% of the cooled state's energy. In that state the Ce–Ce pairs at 6.29 Å that are parallel in this order have a mean cosine of −1.00, and the Ce–Ce pairs at 6.96 Å that are parallel in this order have a mean cosine of −1.00.", "In a classical Monte Carlo (UppASD) the cooled state orders at 1.0 K, against 1.9 K in mean field. That state isn't the collinear order that was calculated. The Curie–Weiss temperature is +1.8 K for these classical spins.", "The remaining notes are on the crystal's structure and ground state.", "The magnetic order is undecided, since the lowest states are too close to rank with confidence."]}, "run_times": {"this_property": ["r²SCAN+U single point, 2 runs (12 atoms, 108 k-points, spin-polarised): 2.0 to 2.9 min each on 4 vCPUs (Intel Xeon).", "r²SCAN+U single point, 14 runs (24 atoms, spin-polarised): from 26 s (54 k-points) to 79 s (56 k-points) on 16 vCPUs, summing to 12 min.", "UppASD, classical Heisenberg Monte Carlo temperature scan with the model's ground state (2 spins and 14 couplings per cell, supercells of some thousands of spins): 25 s on 16 vCPUs (AMD EPYC).", "Together these used 3.8 vCPU-hours."]}}